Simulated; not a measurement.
{"formula": "Ce4ZrO10", "space_group": "R-3m", "property": "orbital make-up of the electronic states", "method": {"name": "r²SCAN, with Löwdin's projections of the states", "program": "our DFT code", "known_error": "In our tests on 61 crystals, our DFT code and VASP agreed within 0.05 eV on a centre and 1 point on a share nine times in ten, but another choice of orbitals often changes a share by 10 to 60% of itself, and typically moves a centre by 0.1 eV, or by 0.3 for an early metal's d and 0.7 for a metal's p."}, "notes": ["Our DFT code projects the states on free atoms' orbitals, made orthogonal by Löwdin's method, and our own script averages over energy, so counts and shares are approximate.", "A shell's centre is the mean energy of the middle 80% of its filled states, over all its element's atoms, and its marks are the means around their 10% and 90% points. Its count includes its share of the bonds, so a formally empty shell has one too.", "What a shell has below the lowest energy that is counted, as in the 2s bands of N, O and F, is left out, so its count can be short.", "Energies are from the valence-band top, and states are counted down to −12 eV. A shell may have gaps between its marks, so its centre is a mean and needn't be a level. Weight in a distant band can pull a mark far out, and the centre too.", "The shares of the highest filled and the lowest empty state are means over any states that are degenerate with them. Those within 0.3 eV can differ, since a flatter band nearby can outweigh that state.", "The rest of the states lies in shells that aren't named, such as most elements' outer s, or in no orbital, as between the atoms. Most metals' empty p shells aren't projected on, so their neighbours' counts and shares take in part of that weight.", "The d shell of Ce is wide enough to take in part of the neighbours' states, so its weight in the filled states can be too high.", "These states are calculated without spin–orbit coupling, which would split Ce 4f.", "The remaining notes are on the crystal's structure and ground state.", "The gap in r²SCAN is typically 20 to 30% too narrow, by our tests."], "structure": {"cell": {"a": 3.806, "c": 46.314}, "sites": [["Ce", "6c", 0, 0, 0.201], ["Ce", "6c", 0, 0, 0.397], ["Zr", "3a", 0, 0, 0], ["O", "6c", 0, 0, 0.0461], ["O", "6c", 0, 0, 0.1496], ["O", "6c", 0, 0, 0.2525], ["O", "6c", 0, 0, 0.347], ["O", "6c", 0, 0, 0.4485]], "relaxed_in": "r²SCAN", "starting_structure": "a calculated one from the Materials Project"}, "values": {"filled_shells": {"Ce 5d": {"electrons_per_atom": 1.3, "centre_eV": -2.83, "lower_mark_eV": -3.8, "upper_mark_eV": -1.3}, "Ce 4f": {"electrons_per_atom": 0.9, "centre_eV": -1.26, "lower_mark_eV": -2.5, "upper_mark_eV": -0.4}, "Zr 4d": {"electrons_per_atom": 1.7, "centre_eV": -2.81, "lower_mark_eV": -3.9, "upper_mark_eV": -0.7}, "O 2p": {"electrons_per_atom": 4.7, "centre_eV": -1.86, "lower_mark_eV": -3.5, "upper_mark_eV": -0.4}}, "shares_within_0.3_eV_of_the_valence_band_top_percent": {"O 2p": 87, "Ce 4f": 7, "Zr 4d": 2, "Ce 5d": 1, "the rest": 3}, "shares_within_0.3_eV_of_the_conduction_band_bottom_percent": {"Ce 4f": 98, "O 2p": 1, "Ce 5d": 1}, "shares_of_the_highest_filled_state_percent": {"O 2p": 96, "Ce 5d": 1, "the rest": 3}, "shares_of_the_lowest_empty_state_percent": {"Ce 4f": 99, "the rest": 1}}, "ground_state": {"method": "r²SCAN", "program": "our DFT code", "energy_above_hull_meV_per_atom": 29, "magnetic_order": "none"}, "run_times": {"this_property": ["Our DFT code, r²SCAN single point with density of states (15 atoms, 8×8×8 k-mesh, 17×17×17 k-mesh for the density of states): 51 s on 16 vCPUs (Intel Xeon)."]}}